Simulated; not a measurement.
{"formula": "Li6Sr3Nb2O11", "space_group": "Pmma", "property": "spin–orbit splittings at the band edges", "method": {"name": "r²SCAN with spin–orbit coupling", "program": "dft", "known_error": "In our tests on 11 semiconductors with no atom heavier than tellurium, r²SCAN's split-off energies were typically 5% under the measured ones (in Carrier and Wei, arXiv:cond-mat/0403409), while its gaps are usually too narrow, and its spin splittings have had only one test against measurement (Sakano et al., arXiv:1205.3005)."}, "notes": ["The bands, and so the gap, were made self-consistent with spin–orbit coupling, with no atom moved.", "The crystal has an inversion, which with time reversal keeps every level twofold, so no band's spins are split.", "Coordinates of k are in the reciprocal axes of the conventional cell.", "The remaining notes are on the crystal's structure and ground state.", "In a wide-gap oxide of Ti, V, Nb, Ta, Mo or W, the gap in r²SCAN is typically 0 to 15% below the measured edge of absorption, by our tests."], "values": {"r²SCAN_gap_without_the_coupling_eV": 4.11, "r²SCAN_gap_with_the_coupling_eV": 4.11, "valence_top_at": "Γ", "conduction_bottom_at": "zone-boundary point k = (0, 0, 0.5)", "valence_spin_splitting_meV": 0, "valence_spin_splitting_coefficient_α_eV_Å": 0, "conduction_spin_splitting_meV": 0, "conduction_spin_splitting_coefficient_α_eV_Å": 0}, "structure": {"cell": {"a": 10.56, "b": 8.325, "c": 5.815}, "sites": [["Li", "4g", 0, 0.3557, 0], ["Li", "4k", 0.25, 0.1459, 0.1498], ["Li", "4k", 0.25, 0.3153, 0.7808], ["Sr", "2e", 0.25, 0, 0.6176], ["Sr", "4h", 0, 0.2635, 0.5], ["Nb", "2a", 0, 0, 0], ["Nb", "2f", 0.25, 0.5, 0.2615], ["O", "2f", 0.25, 0.5, 0.9427], ["O", "4i", 0.1069, 0, 0.2815], ["O", "4j", 0.0604, 0.5, 0.2509], ["O", "4k", 0.25, 0.3012, 0.43], ["O", "8l", 0.1108, 0.1743, 0.8684]], "relaxed_in": "r²SCAN", "starting_structure": "a measured one from the Crystallography Open Database"}, "ground_state": {"method": "r²SCAN", "program": "dft", "energy_above_hull_meV_per_atom": 0, "magnetic_order": "none"}, "notes_on_the_results": {"notes": ["Without the coupling, neither edge is a threefold level that lies clear of the other bands, so no split-off energy is given."]}, "run_times": {"this_property": ["r²SCAN+SOC single point with band energies (44 atoms, 24 k-points, with a search for the band edges over many further k-points): 34 s on 16 vCPUs (AMD EPYC)."]}}